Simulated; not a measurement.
{"formula": "LiCaAlF6", "space_group": "P-31c", "property": "the elastic constants, and the bulk, shear and Young's moduli", "method": {"name": "small strains, starting from the crystal as relaxed in revPBE+D3", "program": "our DFT code", "run_in": "revPBE+D3", "as_run": ["Our DFT code strained the relaxed crystal, in revPBE+D3."], "in_general": "The cell is strained slightly along each independent direction, its atoms are relaxed, and the elastic constants are read from the stresses, in the ground state's own method and magnetic order. The moduli are Hill's means for a dense polycrystal at 0 K. They say how a perfect crystal gives at first, and nothing of when it yields or breaks. Our DFT code, VASP or ABINIT gives the forces and stresses, and our own scripts fit the constants to them. Outside our DFT code they also relax the atoms, and they correct VASP's stress for its cutoff."}, "notes": ["Our DFT code strained the relaxed crystal, in revPBE+D3."], "values": {"bulk_modulus_in_GPa": 66, "shear_modulus_in_GPa": 36, "Young's_modulus_in_GPa": 92}, "structure": {"cell": {"a": 5.066, "c": 9.706}, "sites": [["Li", "2c", "1/3", "2/3", 0.25], ["Ca", "2b", 0, 0, 0], ["Al", "2d", "2/3", "1/3", 0.25], ["F", "12i", 0.0295, 0.376, 0.6424]], "relaxed_in": "revPBE+D3", "starting_structure": "a measured one from the Crystallography Open Database"}, "notes_on_the_results": {"notes": ["Elastic constants in GPa (atoms relaxed under strains of about 1%, x along a and y in the plane of a and b): C₁₁ = 113, C₁₂ = 40.1, C₁₃ = 47.2, C₃₃ = 101, C₄₄ = 48.0, C₁₅ = 16.7.", "A polycrystal, by Hill's mean: bulk modulus 66.3 GPa, shear modulus 36.4 GPa, Young's modulus 92.2 GPa, Poisson's ratio 0.27."]}, "run_times": {"this_calculation": ["Our DFT code, revPBE+D3 relaxation in a fixed cell for the elastic constants, 4 runs (18 atoms, 108 k-points): from 6 s to 10 s (both of those: 4 steps) on 16 vCPUs, summing to 30 s.", "Our DFT code, revPBE+D3 relaxation in a fixed cell for the elastic constants (18 atoms, 108 k-points, 3 steps): 12 s on 4 vCPUs (Intel Xeon).", "Together these used 8.8 vCPU-minutes."]}}